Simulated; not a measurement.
{"formula": "SrIrIn6", "space_group": "Pmma", "property": "surface energy and work function", "of": {"face": "(1 0 0)", "termination": "half a plane of In, with In at 0.52 Å beneath it as cut"}, "method": {"name": "r²SCAN on a slab", "program": "dft", "known_error": "In our r²SCAN tests, work functions were 0.2 eV too low on average and up to 0.7 (37 faces of 16 crystals), and five elements' mean surface energies within 21% of measurement; compounds' are untested."}, "notes": ["The surface stress is rough: in our test on one face of a metal, it went from 0.8 to 1.9 N/m with the mesh and the thickness.", "The cut leaves half of one plane on each side, and a face that ends in a whole plane can have very different values.", "The cut breaks 19.4 In–In (3.02 to 3.26 Å), 15.1 Sr–In (3.53 to 3.78 Å) and 2.2 Ir–In (2.62 Å) bonds per nm², for the two new faces together.", "The slab is bare and stoichiometric. A learned potential (PET-OMat) chose its cut and starting positions, from which r²SCAN relaxed it. A reconstruction may have been missed, and no other thickness was tried.", "The values leave out spin–orbit coupling."], "values": {"surface_energy_J_per_m2": 0.77, "work_function_eV": 4.02, "tensile_surface_stress_averaged_over_directions_N_per_m": 0.1, "outer_atoms_move_out_from_slab_middle_A": {"In": {"least": -0.63, "greatest": 0.09}}}, "structure": {"cell": {"a": 8.554, "b": 4.376, "c": 10.613}, "sites": [["Sr", "2e", 0.25, 0, 0.2937], ["Ir", "2e", 0.25, 0, 0.8579], ["In", "2a", 0, 0, 0], ["In", "2d", 0, 0.5, 0.5], ["In", "2e", 0.25, 0, 0.6021], ["In", "2f", 0.25, 0.5, 0.0428], ["In", "4j", 0.0612, 0.5, 0.7802]], "relaxed_in": "r²SCAN", "starting_structure": "a calculated one from the Open Quantum Materials Database", "slab": {"atoms": 64, "thickness_A": 17.1, "surface_cell": {"a": 8.75, "b": 10.61, "gamma": 90.0}}}, "ground_state": {"method": "r²SCAN", "program": "dft", "energy_above_hull_meV_per_atom": 0, "magnetic_order": "none"}, "notes_on_the_results": {"notes": ["Another cut of this face gives 0.8 J/m², as the mean of its two sides."]}, "run_times": {"this_property": ["The learned potential PET-OMat, first guess at the structure, which DFT may not use (16 atoms): 16 s on 4 vCPUs (AMD EPYC).", "The learned potential PET-OMat, screening and relaxations of candidate slabs, 3 runs (at most 112 atoms): from 48 s (1 face) to 6.3 min (13 faces) on 16 vCPUs (AMD EPYC), summing to 7.9 min.", "r²SCAN relaxation in a fixed cell, 8 runs (cell with vacuum): from 29 s (16 atoms, 45 k-points, 5 steps) to 3.8 min (64 atoms, 20 k-points, 7 steps) on 16 vCPUs (AMD EPYC), summing to 13 min.", "r²SCAN single point, 12 runs: from 17 s (16 atoms, 637 k-points) to 3.1 min (64 atoms, 42 k-points, cell with vacuum) on 16 vCPUs (AMD EPYC), summing to 12 min.", "Together these used 8.8 vCPU-hours.", "These runs were for 8 cuts of its faces together."]}}